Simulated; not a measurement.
{"formula": "MoPd6Pt", "space_group": "Amm2", "property": "relaxed structure and formation energy", "method": {"name": "r²SCAN", "program": "dft", "known_error": "On alloys and other crystals with few anions or none in our tests, it missed measured formation enthalpies by 0.05 eV per atom and volumes by 1.5% on average. Its competing phases and elements may have used any of our builds. Put on one zero, their energies agreed within 0.13 meV per atom in nine of ten, but about one magnetic run in fifty ended in another state."}, "notes": ["A learned potential took the relaxation's first steps, and DFT finished it. No distortion of lower symmetry was looked for, except any that an order of spins or orbitals brings, so the crystal may be unstable against one.", "The values with spin–orbit coupling rest on a further run, with no atom moved and the spins started along c. All the others leave it out.", "The hull is built from a list of measured and predicted phases of these elements, in the same method. Most of those were relaxed by a learned potential and then loosely by DFT, which in a few left the potential's cell as it was.", "In our tests the cohesive energies of 22 transition metals missed by 0.4 eV per atom on average, and a compound carries its elements' errors in proportion.", "The states at the Fermi level are averaged over about 0.1 eV.", "A label such as Pd1 counts that element's sites, in the structure's order.", "The formation energy is relative to bcc Mo, fcc Pd (ferromagnetic in r²SCAN, unlike the real metal; the moments lower that metal by about 10 meV per Pd atom) and fcc Pt.", "Our list of phases has no other structure of this formula, so none was compared."], "caution": "Some of these results are doubtful; see the notes after them.", "structure": {"cell": {"a": 4.479, "b": 5.528, "c": 9.651}, "sites": [["Mo", "2a", 0, 0, 0], ["Pd", "2a", 0, 0, 0.4986], ["Pd", "2b", 0.5, 0, 0.3363], ["Pd", "4d", 0, 0.2493, 0.2486], ["Pd", "4e", 0.5, 0.2471, 0.0858], ["Pt", "2b", 0.5, 0, 0.8418]], "relaxed_in": "r²SCAN", "before_relaxation": {"source": "a calculated one from the Alexandria database", "space_group": "Amm2", "cell": {"a": 4.523, "b": 5.583, "c": 9.725}, "sites": [["Mo", "2a", 0, 0, 0], ["Pd", "2a", 0, 0, 0.5004], ["Pd", "2b", 0.5, 0, 0.3372], ["Pd", "4d", 0, 0.2495, 0.2501], ["Pd", "4e", 0.5, 0.2465, 0.0863], ["Pt", "2b", 0.5, 0, 0.8424]]}}, "values": {"formation_energy_eV_per_atom": -0.055, "energy_above_hull_meV_per_atom": 74, "cohesive_energy_eV_per_atom": 4.54, "band_gap_eV": 0.0, "states_at_fermi_level_per_eV_per_atom": 0.82, "unenhanced_sommerfeld_coefficient_mJ_per_K2_per_mol_of_atoms": 1.94, "density_g_per_cm3": 12.92, "volume_Å3_per_atom": 14.94, "magnetic_order": "ferromagnetic", "kind_of_order_is_decided_in_this_method": false, "net_moment_μB_per_formula_unit": 0.36, "formation_energy_with_spin_orbit_eV_per_atom": -0.054, "band_gap_with_spin_orbit_eV": 0.0, "dimensions_of_bonding": 3, "is_polar": true, "nearest_neighbours_Å": {"Mo–Pt": 2.71, "Pd–Pt": 2.72, "Pd–Pd": 2.73}, "neighbours": {"Mo": "2 Pt at 2.71 Å and 10 Pd at 2.75 to 2.79 Å [anticuboctahedron]", "Pd1": "10 Pd (2 at 2.73, 4 at 2.77 and 4 at 2.78 Å) and 2 Mo at 2.76 Å [anticuboctahedron]", "Pd2": "10 Pd (2 at 2.73, 4 at 2.76 and 4 at 2.78 Å) and 2 Pt at 2.76 Å [anticuboctahedron]", "Pd3": "8 Pd at 2.74 to 2.78 Å, 2 Mo at 2.77 and 2.79 Å and 2 Pt at 2.78 Å [anticuboctahedron]", "Pd4": "2 Pt at 2.72 and 2.84 Å, 8 Pd at 2.73 to 2.80 Å and 2 Mo at 2.75 Å [anticuboctahedron]", "Pt": "2 Mo at 2.71 Å and 10 Pd at 2.72 to 2.84 Å [anticuboctahedron]"}, "lowest_mixture_of_other_formulas": [{"formula": "MoPd8", "space_group": "I4/mmm", "share_of_atoms": 0.562, "formation_energy_eV_per_atom": -0.092, "structure_is_from": "Alexandria"}, {"formula": "MoPd6Pt2", "space_group": "C2/m", "share_of_atoms": 0.375, "formation_energy_eV_per_atom": -0.141, "structure_is_by_analogy": true}, {"formula": "MoPt2", "space_group": "Immm", "share_of_atoms": 0.062, "formation_energy_eV_per_atom": -0.387, "structure_is_from": "the Materials Project"}], "energy_above_that_mixture_meV_per_atom": 74}, "notes_on_the_results": {"notes": ["The magnetic order is undecided, since the lowest states are too close to rank with confidence. DFT often gives a metal weak moments that the real one lacks, so this one's may not be real.", "Its states at the Fermi level have no value with spin–orbit coupling, since the ground state and the further runs with it and without it don't all have the same net moment, which may or may not be the coupling's doing."]}, "run_times": {"relaxation_and_ground_state": ["The learned potential PET-MAD, first guess at the structure, which DFT may not use (8 atoms): 11 s on 4 vCPUs (AMD EPYC).", "r²SCAN single point, 17 runs (8 atoms): from 18 s (256 k-points, light settings) to 49 s (256 k-points, spin-polarised, light settings) on 4 vCPUs (Intel Xeon), summing to 11 min.", "r²SCAN single point, 3 runs (8 atoms, 768 k-points, spin-polarised): 19 to 53 s each on 16 vCPUs, summing to 96 s.", "r²SCAN relaxation, 3 runs (8 atoms): from 14 s (336 k-points, 5 steps) to 31 s (768 k-points, spin-polarised, 4 steps) on 16 vCPUs, summing to 70 s.", "r²SCAN single point, 8 runs (16 atoms, spin-polarised, light settings): from 34 s to 2.3 min (both of those: 128 k-points) on 16 vCPUs, summing to 9.2 min.", "r²SCAN single point with band energies (8 atoms, 768 k-points, bands at 311 k-points, spin-polarised): 35 s on 16 vCPUs (AMD EPYC).", "r²SCAN single point with density of states (8 atoms, 189 k-points, 1,512-point k-mesh for the density of states, spin-polarised): 15 s on 16 vCPUs (AMD EPYC).", "r²SCAN+SOC single point with density of states (8 atoms, 189 k-points, 1,512-point k-mesh for the density of states): 63 s on 16 vCPUs (AMD EPYC).", "Together these used 4.5 vCPU-hours."]}}